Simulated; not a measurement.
{"formula": "Na2TiO2S", "space_group": "C2/c", "property": "orbital make-up of the electronic states", "method": {"name": "r²SCAN, with Löwdin's projections of the states", "program": "our DFT code", "known_error": "In our tests on 61 crystals, our DFT code and VASP agreed within 0.05 eV on a centre and 1 point on a share nine times in ten, but another choice of orbitals often changes a share by 10 to 60% of itself, and typically moves a centre by 0.1 eV, or by 0.3 for an early metal's d and 0.7 for a metal's p."}, "notes": ["Our DFT code projects the states on free atoms' orbitals, made orthogonal by Löwdin's method, and our own script averages over energy, so counts and shares are approximate.", "A shell's centre is the mean energy of the middle 80% of its filled states, over all its element's atoms, and its marks are the means around their 10% and 90% points. Its count includes its share of the bonds, so a formally empty shell has one too.", "What a shell has below the lowest energy that is counted, as in the 2s bands of N, O and F, is left out, so its count can be short.", "Energies are from the valence-band top, and states are counted down to −12 eV. A shell may have gaps between its marks, so its centre is a mean and needn't be a level. Weight in a distant band can pull a mark far out, and the centre too.", "The shares of the highest filled and the lowest empty state are means over any states that are degenerate with them. Those within 0.3 eV can differ, since a flatter band nearby can outweigh that state.", "The rest of the states lies in shells that aren't named, such as most elements' outer s, or in no orbital, as between the atoms. Most metals' empty p shells aren't projected on, so their neighbours' counts and shares take in part of that weight.", "The remaining notes are on the crystal's structure and ground state.", "In a wide-gap oxide of Ti, V, Nb, Ta, Mo or W, the gap in r²SCAN is typically 0 to 15% below the measured edge of absorption, by our tests."], "structure": {"cell": {"a": 5.745, "b": 13.24, "c": 5.394, "beta": 92.52}, "sites": [["Na", "4e", 0, 0.0674, 0.25], ["Na", "4e", 0, 0.7526, 0.25], ["Ti", "4e", 0, 0.4563, 0.25], ["O", "8f", 0.2135, 0.4915, 0.9953], ["S", "4e", 0, 0.282, 0.25]], "relaxed_in": "r²SCAN", "starting_structure": "a calculated one, made by putting other elements into a structure from the Materials Project or the Crystallography Open Database and relaxing it with the learned potential PET-OMat"}, "values": {"filled_shells": {"Ti 3d": {"electrons_per_atom": 2.1, "centre_eV": -3.03, "lower_mark_eV": -4.2, "upper_mark_eV": -1.5}, "O 2p": {"electrons_per_atom": 5.0, "centre_eV": -2.64, "lower_mark_eV": -4.0, "upper_mark_eV": -1.1}, "S 3p": {"electrons_per_atom": 5.1, "centre_eV": -1.15, "lower_mark_eV": -2.2, "upper_mark_eV": -0.2}}, "shares_within_0.3_eV_of_the_valence_band_top_percent": {"S 3p": 85, "O 2p": 10, "Ti 3d": 4, "the rest": 2}, "shares_within_0.3_eV_of_the_conduction_band_bottom_percent": {"Ti 3d": 80, "O 2p": 8, "S 3p": 5, "the rest": 7}, "shares_of_the_highest_filled_state_percent": {"S 3p": 86, "O 2p": 11, "Ti 3d": 2, "the rest": 1}, "shares_of_the_lowest_empty_state_percent": {"Ti 3d": 76, "O 2p": 7, "S 3p": 4, "the rest": 13}}, "ground_state": {"method": "r²SCAN", "program": "our DFT code", "energy_above_hull_meV_per_atom": 25, "magnetic_order": "none"}, "run_times": {"this_property": ["Our DFT code, r²SCAN single point with density of states (12 atoms, 5×5×5 k-mesh, 11×11×11 k-mesh for the density of states): 32 s on 16 vCPUs (Intel Xeon)."]}}